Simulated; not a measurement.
{"step": "Si3H8* → SiH3SiH2* + SiH3*", "face": "hexagonal MoSi₂(10-11)", "about": "Part of a network of reactions for the thermal atomic layer deposition of MoSi2 on itself. The slab was cut from the crystal at rev-vdW-DF2's lattice (a = 4.612, c = 6.600 Å), and is 6.8 Å thick, with its lowest 45% of atoms held and Si outermost. In rev-vdW-DF2 it had the lowest surface energy, by only 0.7%, of 24 endings of 6 low-index faces that aren't polar, each in its smallest cell, at chemical potentials midway between those of the film's equilibria with its two neighbouring solids. In rev-vdW-DF2's tests of this slab with Cl, CO and an adatom, a finer k-mesh than the energies' moved an energy of adsorption by up to 0.02 eV (1.5%), a wider cell (where the site was the same) by 0.02 eV (1.3%), and more held layers by 0.03 eV (2.0%), where the percentages are of those energies' mean size. The solid MoSi2 of a cycle's reactions is the usual form, against which this one's static energy is +0.028 eV an atom in rev-vdW-DF2. The film is taken to be this form of the crystal, though it may grow in another, or be amorphous.", "method": "Plane-wave PAW DFT in our DFT code. rev-vdW-DF2 made the structures and vibrations, from starts that learned potentials proposed, and r²SCAN+rVV10, optB88-vdW and RPBE are single points on those structures. optB88-vdW is close kin to rev-vdW-DF2, so their agreement shows little, and RPBE has no dispersion, so it binds large fragments too weakly. A star marks what is adsorbed. Each fragment is alone in its cell on a clean face, where a film that grows is crowded and rough. Energies are electronic, with no zero-point energy unless they say so. The slab is Mo18Si42, with its lowest 27 atoms held, in a cell of 1.07 nm² by 25 Å, with a dipole correction. Its k-mesh is 2×2 shifted for structures and 3×3 for energies, which are extrapolated from a Gaussian smearing of 0.2 eV. Each energy had a search for lower electronic states. rev-vdW-DF2's also tested for a magnet, and the other methods have spin only where it found one. Wavenumbers are with the slab held still, so by the reduced mass the stretch of a bond to one of its atoms is too low, by up to about half where that atom is much the lighter. Reactants and products are each at their lowest found, and apart, from runs that aren't among those timed here. For a metal complex that any cycle doses, a whole silane, H2, O2, O3 and N2O, that is only among the forms in which it lands from the gas. Free molecules and solids were relaxed in rev-vdW-DF2 too, in cells and meshes of their own, and each method has one cutoff for them and the slab. Atoms count as bonded within 1.22 times the sum of their covalent radii plus 0.1 Å, and hollows of different stacking aren't told apart.", "search": "The learned potential PET-MAD began 18 scans and 40 guesses with the bonds half made, and refined the lowest, which it also tried at 24 other places. Another learned potential climbed from 32 copies of the lowest tops. DFT tried 3 of the lowest paths, and a lower one may exist. Moves between sites and conformers are taken to be faster than the step. One calculator jumped between all these structures, which is the likely cause of any warning on its trajectory's energy.", "known_errors": ["Against 15 barriers of small molecules on Ru, Rh, Ir and NiAl, derived from measurements (three are those of functionals that match molecular beams, one of them RPBE), the mean absolute error was 0.41 eV (46% of the mean size) in rev-vdW-DF2, 0.50 (55%) in r²SCAN+rVV10, 0.35 (39%) in optB88-vdW and 0.16 (18%) in RPBE. On average rev-vdW-DF2 put the 7 from the gas 0.56 eV (77%) too low, the 5 splittings on the surface 0.29 eV (31%) too low and the 3 recombinations 0.28 eV (22%) too high. In rev-vdW-DF2, 29 differences between them of over 0.2 eV (0.87 on average) were 58% off, and 86% had the right sign. So rev-vdW-DF2 missed our pass mark (0.2 eV and 25%, with differences under 50% off and 85% right in sign). RPBE met it. Trends between faces are barely tested. No measured case had a halogen, a precursor or a large ligand, or was on Mo or a silicide.", "A random 162 steps were searched again on PET-MAD alone, about three times as hard and from another seed. In rev-vdW-DF2 its top was over 0.1 eV lower (about 14% of a typical barrier) in 24, and that much higher in 11. Only 10 of the lower ones were converged saddles that lead to the products, and those were at most 0.5 eV lower.", "As a test of the program alone, VASP made r²SCAN+rVV10 single points on the same structures for 1099 steps of smaller fragments without spin. Its barriers differed from our DFT code's by a mean 0.004 eV (0.6% of their mean size), and by at most 0.03."], "outcome": "The top is a saddle that was converged on DFT's forces, with a negative curvature along its mode. DFT relaxations from its two sides gave the structures before and after it. Those could stop at 0.05 eV/Å, so either may be a shelf and no true minimum.", "top_above_the_reactants_eV": {"r²SCAN+rVV10": 1.08, "optB88-vdW": 1.19, "RPBE": 1.34}, "top_above_the_free_molecule_eV": {"r²SCAN+rVV10": 0.6, "optB88-vdW": 0.57, "RPBE": 1.59, "signs": "agree"}, "reaction_energy_eV": {"rev-vdW-DF2": -1.42, "r²SCAN+rVV10": -1.74, "optB88-vdW": -1.08, "RPBE": -0.76, "range": "0.98 eV, 78% of their mean size (0.66 eV without RPBE)", "signs": "agree"}, "rates": {"about": "By transition-state theory, at kT/h over the highest in free energy of the top and the two sides, with no tunnelling, diffusion or count of equivalent paths. Where two fragments meet, a constant is per site, and is to be multiplied by both coverages. The adsorbate's atoms vibrate harmonically on a rigid slab, with imaginary modes and those under 50 cm⁻¹ raised to that, which understates the entropy of what is loosely bound.", "°C": [200, 300, 400], "forward": {"rev-vdW-DF2_zero_point_change_to_the_top_eV": -0.06, "rev-vdW-DF2_prefactor_over_the_top_at_300_°C_per_s": "2.1e+11", "log10_rate_constant_per_s": {"rev-vdW-DF2": [0.5, 2.4, 3.8], "r²SCAN+rVV10": [0.5, 2.4, 3.7], "optB88-vdW": [-0.7, 1.4, 2.9], "RPBE": [-2.3, 0.1, 1.8], "range": [2.8, 2.3, 2.0], "range_without_RPBE": [1.2, 1.0, 0.9]}}, "backward": {"rev-vdW-DF2_zero_point_change_to_the_top_eV": 0.02, "rev-vdW-DF2_prefactor_over_the_top_at_300_°C_per_s": "2.6e+14", "log10_rate_constant_per_s": {"rev-vdW-DF2": [-12.5, -7.7, -4.4], "r²SCAN+rVV10": [-15.9, -10.6, -6.8], "optB88-vdW": [-10.2, -5.8, -2.7], "RPBE": [-8.2, -4.2, -1.4], "range": [7.7, 6.4, 5.4], "range_without_RPBE": [5.7, 4.8, 4.1]}}, "from_the_gas": {"about": "Of an ideal gas that is trapped at every collision, and then either leaves or takes this step, on 15 sites a nm².", "collisions_per_site_and_s_at_10_Pa": [8400.0, 7600.0, 7000.0], "log10_chance_per_collision": {"rev-vdW-DF2": [-10.7, -9.6, -8.8], "r²SCAN+rVV10": [-11.1, -9.9, -9.1], "optB88-vdW": [-10.9, -9.7, -8.9], "RPBE": [-21.7, -18.7, -16.6], "range": [11.0, 9.1, 7.8], "range_without_RPBE": [0.4, 0.3, 0.3]}}}, "in_rev-vdW-DF2": {"apart": {"Si3H8*": "no bond to the slab", "SiH3SiH2*": "Si to 1 Si; Si to 1 Mo and 1 Si; H to 1 Mo and 1 Si; H to 1 Si", "SiH3*": "Si to 1 Mo and 1 Si; H to 1 Mo"}, "along_the_path": {"before": {"eV_against_the_top_on_the_structures_mesh": -1.05, "parting_Si5–Si8_Å": 2.35, "bonded": "no bond to the slab"}, "top": {"eV_against_the_top_on_the_structures_mesh": 0.0, "parting_Si5–Si8_Å": 2.6, "bonded": "H to 1 Si; Si to 1 Si"}, "after": {"eV_against_the_top_on_the_structures_mesh": -2.4, "parting_Si5–Si8_Å": 4.11, "bonded": "Si to 1 Mo and 1 Si; H to 1 Si; Si to 1 Si"}}, "at_the_top": {"bonds_to_the_slab_Å": {"H7–Si(s)": [1.8], "Si8–Si(s)": [2.47]}, "own_bonds_Å": {"Si1–H2": 1.5, "Si1–H3": 1.49, "Si1–H4": 1.5, "Si1–Si5": 2.36, "Si5–H6": 1.51, "Si5–H7": 1.59, "Si5–Si8": 2.6, "Si8–H9": 1.51, "Si8–H10": 1.52, "Si8–H11": 1.5}, "bader_charge_e": -0.11, "bader_charges_e": {"Si1": 2.03, "Si5": 0.98, "Si8": 1.98}, "work_function_eV": {"clean": 5.07, "with_it": 4.87}, "largest_move_of_a_slab_atom_Å": 0.14, "wavenumbers_cm-1": "116i 41 55 75 96 120 156 196 236 306 381 400 417 445 467 491 517 625 793 820 854 888 913 932 965 1531 1966 2002 2031 2111 2123 2139 2165", "structure_Å": "Si1 0.00 0.00 2.97; H2 -0.03 -1.23 2.13; H3 -1.32 0.69 2.92; H4 0.28 -0.38 4.39; Si5 1.75 1.44 2.29; H6 2.79 1.40 3.39; H7 2.57 0.72 1.14; Si8 1.69 4.03 2.13; H9 1.37 5.49 1.89; H10 0.94 3.75 3.42; H11 3.17 3.95 2.36; Si(s) 2.21 0.40 -0.60; Si(s) 0.76 3.11 0.04"}}, "notes": ["Si3H8* is taken as it lands from the gas, with no full bond from its Si to the slab. A form with one may be much lower, and may be the one in which it lands on another face.", "Past the top further bonds part, to give SiH3SiH* + SiH3* + H*, so the path doesn't end at the equation's products, and any backward rate follows only from detailed balance.", "In RPBE the reactant lies above the free molecule at this structure, so that method's rates here mean little."], "run_times": ["a search for a fragment's poses with the learned potential PET-MAD (71 atoms): 670 s on 16 vCPUs (Intel Xeon).", "a search for a step's saddles with the learned potential PET-MAD (71 atoms): 1,756 s on 16 vCPUs (AMD EPYC).", "rev-vdW-DF2 search for a saddle and its ends in our DFT code, with the learned potential PET-MAD choosing the steps, 2 runs (71 atoms): 213 to 1,843 s each on 16 vCPUs (AMD EPYC, Intel Xeon).", "rev-vdW-DF2 relaxation of a slab in our DFT code (60 atoms): 35 s on 16 vCPUs (Intel Xeon).", "rev-vdW-DF2 single point on a slab in our DFT code, with a search for lower electronic states, 3 runs (60 to 71 atoms): 21 to 268 s each on 16 vCPUs (AMD EPYC, Intel Xeon).", "r²SCAN+rVV10 single point on a slab in our DFT code, with a search for lower electronic states, 2 runs (60 to 71 atoms): 94 to 113 s each on 16 vCPUs (AMD EPYC, Intel Xeon).", "optB88-vdW single point on a slab in our DFT code, with a search for lower electronic states, 2 runs (60 to 71 atoms): 26 to 38 s each on 16 vCPUs (AMD EPYC, Intel Xeon).", "RPBE single point on a slab in our DFT code, with a search for lower electronic states, 2 runs (60 to 71 atoms): 20 to 33 s each on 16 vCPUs (Intel Xeon).", "searches for saddles and their ends with a learned potential, and not DFT (71 atoms): 31 s on one shared H100.", "rev-vdW-DF2 force constants of an adsorbate by finite differences in our DFT code, 2 runs (71 atoms): 263 to 296 s each on 16 vCPUs (AMD EPYC)."]}